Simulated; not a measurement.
{"formula": "Cu3Al14Se24", "space_group": "Cm", "property": "magnetic ground state among collinear orders", "method": {"name": "r²SCAN", "program": "dft", "known_error": "On metals with no moment on V to Ni or in an f shell in our tests, it told rightly whether a magnet has a net moment or is an antiferromagnet in 4 of 7, gave moments to 7 of 18 that have no magnetic order, and made weak magnets' moments several times too large. Its competing phases and elements may have used any of our builds. Put on one zero, their energies agreed within 0.13 meV per atom in nine of ten, but about one magnetic run in fifty ended in another state."}, "notes": ["The moments are spins alone, and a site's is that within a sphere whose radius is about 0.4 of its atom's shortest bond.", "A label such as Cu1 counts that element's sites, in the structure's order."], "caution": "Some of these results are doubtful; see the notes after them.", "structure": {"cell": {"a": 12.791, "b": 7.46, "c": 18.252, "beta": 90.31}, "sites": [["Cu", "2a", 0, 0, 0], ["Cu", "2a", 0.3258, 0, 0.3378], ["Cu", "2a", 0.6649, 0, 0.6743], ["Al", "2a", 0.1705, 0, 0.5492], ["Al", "2a", 0.3188, 0, 0.0848], ["Al", "2a", 0.3351, 0, 0.7119], ["Al", "2a", 0.6548, 0, 0.0371], ["Al", "2a", 0.6593, 0, 0.4201], ["Al", "2a", 0.8316, 0, 0.214], ["Al", "2a", 0.9875, 0, 0.754], ["Al", "2a", 0.9927, 0, 0.3714], ["Al", "4b", 0.0699, 0.2387, 0.213], ["Al", "4b", 0.2468, 0.2554, 0.8796], ["Al", "4b", 0.4082, 0.2382, 0.5481], ["Se", "2a", 0.1504, 0, 0.292], ["Se", "2a", 0.1731, 0, 0.7972], ["Se", "2a", 0.3281, 0, 0.469], ["Se", "2a", 0.3308, 0, 0.9556], ["Se", "2a", 0.4902, 0, 0.6261], ["Se", "2a", 0.4998, 0, 0.1307], ["Se", "2a", 0.6571, 0, 0.2872], ["Se", "2a", 0.673, 0, 0.8013], ["Se", "2a", 0.8199, 0, 0.9619], ["Se", "2a", 0.8381, 0, 0.4646], ["Se", "2a", 0.99, 0, 0.1336], ["Se", "2a", 0.9955, 0, 0.6191], ["Se", "4b", 0.0723, 0.2321, 0.4643], ["Se", "4b", 0.0852, 0.2593, 0.9574], ["Se", "4b", 0.2338, 0.2691, 0.132], ["Se", "4b", 0.2509, 0.235, 0.6285], ["Se", "4b", 0.4124, 0.2316, 0.7998], ["Se", "4b", 0.412, 0.2627, 0.2928]], "relaxed_in": "r²SCAN", "starting_structure": "a calculated one from the Materials Project"}, "values": {"magnetic_order": "antiferromagnetic", "kind_of_order_is_decided_in_this_method": true, "net_moment_μB_per_formula_unit": 0.0, "site_moments_μB": {"Cu1": [0.1, -0.1], "Cu3": [0.15, -0.15], "Se8": [0.2, -0.2], "Se14": [0.13, -0.13]}, "list_of_orders": [{"order": "the ground state's order (spins opposed in all of the Se8–Se8 pairs at 7.40 Å and all at 18.25 Å)", "energy_meV_per_magnetic_atom": -7.9}, {"order": "spins opposed in all of the Se8–Se8 pairs at 7.40 Å and none at 18.25 Å", "energy_meV_per_magnetic_atom": -5.2}, {"order": "spins opposed in half of the Se8–Se8 pairs at 7.40 Å and none at 18.25 Å", "energy_meV_per_magnetic_atom": -3.4}, {"order": "spins opposed in none of the Se8–Se8 pairs at 7.40 Å and all at 18.25 Å", "energy_meV_per_magnetic_atom": -1.0}, {"order": "parallel spins", "energy_meV_per_magnetic_atom": 0}]}, "ground_state": {"method": "r²SCAN", "program": "dft", "energy_above_hull_meV_per_atom": 70}, "notes_on_the_results": {"notes": ["By their coarse meshes of k-points, the list's energies can be several meV off.", "Spins are opposed in all of the Cu1–Cu3 pairs at 7.31 Å and in none at 7.34 Å. DFT often gives a metal weak moments that the real one lacks, so this one's may not be real.", "This is the lowest state found from seven collinear starts. The list's distances and energies, per magnetic atom, are from rougher runs with fewer k-points, on the structure relaxed from parallel spins. With the full k-points, and relaxed only where that promised a gain, this state lies 5.5 meV per magnetic atom below parallel spins. Relaxing this order promised next to no gain, so its structure is the one to which the parallel start relaxed. The list leaves out further states, from +1.2 up. The atoms that count as magnetic here are 2/3 of the Cu.", "The ground state's Fermi level lies about 0.4 eV below a gap of about 1.0 eV, with 6 holes between them for every 82 atoms."]}}